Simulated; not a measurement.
{"formula": "Rb3K2IO6", "space_group": "C2/m", "property": "refractive index and optical absorption", "method": {"name": "r²SCAN by independent particles, moved to HSE06's gap, without excitons, local fields, phonons or spin–orbit coupling", "program": "dft", "known_error": "In our tests on 54 crystals with direct gaps over 1.2 eV, it missed the refractive index measured below the gap by 3% on average, while Abbe numbers were about a quarter too high, and absorption near the edge was often only half the measured."}, "notes": ["If p, d or f levels of I form a band edge, spin–orbit coupling mixes them, which can brighten a weak or forbidden transition, though not one that parity forbids, and can shrink the spread between polarisations.", "The onsets share the error of HSE06's gap. In our tests on 150 semiconductors to which it gave 1 to 4 eV, HSE06 missed the measured gap by 0.3 eV on average, and was up to about 1 eV too narrow in ionic ones.", "The remaining notes are on the crystal's structure and ground state.", "The gap in r²SCAN is typically 20 to 30% too narrow, by our tests."], "structure": {"cell": {"a": 6.507, "b": 11.102, "c": 6.475, "beta": 109.46}, "sites": [["Rb", "2a", 0, 0, 0], ["Rb", "4g", 0, 0.3252, 0], ["K", "4h", 0, 0.1653, 0.5], ["I", "2d", 0, 0.5, 0.5], ["O", "4i", 0.3229, 0, 0.6842], ["O", "8j", 0.1814, 0.378, 0.6794]], "relaxed_in": "r²SCAN", "starting_structure": "a calculated one from the Alexandria database"}, "values": {"refractive_index_at_long_wavelengths": 1.69, "electronic_permittivity": 2.86, "refractive_index_at_589_nm": 1.72, "refractive_index_at_589_nm_by_polarisation": {"at 4° from a": 1.71, "along b": 1.72, "nearly perpendicular to the ab plane": 1.73}, "birefringence_at_long_wavelengths": 0.016, "birefringence_at_589_nm": 0.018, "abbe_number": 38, "onset_of_direct_absorption_at_1_per_μm_eV": 4.29, "onset_above_band_gap_eV": 0.84, "onset_of_direct_absorption_at_10_per_μm_eV": 5.12, "direct_absorption_at_589_nm_per_μm": 0, "efficiency_of_an_ideal_solar_cell_0.5_μm_thick_by_direct_absorption_percent": 0.0}, "ground_state": {"method": "r²SCAN", "program": "dft", "energy_above_hull_meV_per_atom": 1, "magnetic_order": "none"}, "notes_on_the_results": {"notes": ["Every transition is moved up by 1.05 eV, which makes the least direct gap 3.47 eV, as in HSE06. The band gap in HSE06 is 3.45 eV, and without phonons nothing is absorbed between the two.", "The transition across r²SCAN's least direct gap, at Γ, is forbidden or nearly so: its Kane energy 2|p|²/m is under 0.01 eV. The first transition at that point whose mean Kane energy is 1 eV or more lies 0.84 eV higher.", "Direct absorption that is under 1 per μm, but can still matter in a thick piece, begins at the least direct gap of 3.47 eV.", "Some polarisation reaches 1 per μm at 4.18 eV, and at 4.41 eV all of them do, a spread of 0.23 eV. The first polarisation lies at 42° from a and the last along b, 90° apart.", "Up to 10 eV, the mean ε₂, smoothed by 0.1 eV, has a peak of 1.3 at 5.6 eV."]}, "run_times": {"this_property": ["HSE06 single point with band energies (12 atoms, 36 k-points, bands at 4 k-points): 14 s on 16 vCPUs (AMD EPYC).", "r²SCAN single point with independent-particle optics (12 atoms, 84 k-points, 93 bands, k·p interpolation between the k-points): 86 s on 4 vCPUs (Intel Xeon).", "r²SCAN single point with independent-particle optics (12 atoms, 84 k-points, 1 k-point for the optics, 20 empty bands): 24 s on 4 vCPUs (Intel Xeon).", "Together these used 11 vCPU-minutes."]}}